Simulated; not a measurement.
{"formula": "Y2Cr2O7", "space_group": "I4_1/a", "property": "orbital make-up of the electronic states", "method": {"name": "r²SCAN+U (U = 1 eV on Cr), with Löwdin's projections of the states", "program": "our DFT code", "known_error": "In our tests on eleven compounds of Cr to Ni, VASP's U, which acts on other orbitals than our DFT code's, gave the d states 1 to 9 points more of the valence edge, in one made the lowest empty state another band's, and moved the d states' centre up by up to 0.4 eV and the anion's p down by up to 0.6 in the five where those were compared, while another choice of orbitals often changes a share by 10 to 60% of itself."}, "notes": ["Our DFT code projects the states on free atoms' orbitals, made orthogonal by Löwdin's method, and our own script averages over energy, so counts and shares are approximate.", "A shell's centre is the mean energy of the middle 80% of its filled states, over all its element's atoms, and its marks are the means around their 10% and 90% points. Its count includes its share of the bonds, so a formally empty shell has one too.", "What a shell has below the lowest energy that is counted, as in the 2s bands of N, O and F, is left out, so its count can be short.", "Energies are from the valence-band top, and states are counted down to −12 eV. A shell may have gaps between its marks, so its centre is a mean and needn't be a level. Weight in a distant band can pull a mark far out, and the centre too.", "The U lowers the filled states of the shell that it acts on and raises the empty ones, so these figures depend on its size.", "The shares of the highest filled and the lowest empty state are means over any states that are degenerate with them. Those within 0.3 eV can differ, since a flatter band nearby can outweigh that state.", "The rest of the states lies in shells that aren't named, such as most elements' outer s, or in no orbital, as between the atoms. Most metals' empty p shells aren't projected on, so their neighbours' counts and shares take in part of that weight.", "The d shell of Y is wide enough to take in part of the neighbours' states, so its weight in the filled states can be too high.", "The remaining notes are on the crystal's structure and ground state.", "r²SCAN+U can choose the wrong magnetic order, or give one to a crystal that really has none."], "caution": "The crystal's structure or ground state is in some doubt; see the notes after the results.", "values": {"filled_shells": {"Y 4d": {"electrons_per_atom": 1.1, "centre_eV": -3.66, "lower_mark_eV": -5.1, "upper_mark_eV": -1.5}, "Cr 3d": {"electrons_per_atom": 3.9, "centre_eV": -3.08, "lower_mark_eV": -5.3, "upper_mark_eV": -0.4}, "O 2p": {"electrons_per_atom": 4.9, "centre_eV": -3.05, "lower_mark_eV": -5.1, "upper_mark_eV": -1.1}}, "shares_within_0.3_eV_of_the_valence_band_top_percent": {"O 2p": 49, "Cr 3d": 45, "Y 4d": 2, "the rest": 3}, "shares_within_0.3_eV_of_the_conduction_band_bottom_percent": {"Cr 3d": 65, "O 2p": 28, "Y 4d": 3, "the rest": 4}, "shares_of_the_highest_filled_state_percent": {"O 2p": 51, "Cr 3d": 43, "Y 4d": 2, "the rest": 4}, "shares_of_the_lowest_empty_state_percent": {"Cr 3d": 66, "O 2p": 28, "Y 4d": 5, "the rest": 2}, "other_spins_edge_below_the_valence_band_top_eV": 0.79, "other_spins_edge_above_the_conduction_band_bottom_eV": 1.67, "top_and_bottom_have_opposite_spins": false}, "structure": {"origin_choice": 2, "cell": {"a": 7.036, "c": 9.936}, "sites": [["Y", "8c", 0, 0, 0], ["Cr", "8d", 0, 0, 0.5], ["O", "4a", 0, 0.25, 0.125], ["O", "8e", 0, 0.25, 0.422], ["O", "16f", 0.2021, 0.0471, 0.6306]], "relaxed_in": "r²SCAN+U (U = 1 eV on Cr)", "starting_structure": "a calculated one from the Materials Project"}, "ground_state": {"method": "r²SCAN+U", "program": "our DFT code", "energy_above_hull_meV_per_atom": 38, "magnetic_order": "ferromagnetic"}, "notes_on_the_results": {"notes": ["The remaining notes are on the crystal's structure and ground state.", "The crystal's relaxation began in space group P-1 with 22 atoms in the primitive cell, and ended within 0.03 Å of the higher symmetry of space group I4_1/a.", "Learned potentials relaxed some other structures of this formula and put them higher, and DFT didn't calculate them, so one may still be lower.", "The electrons with a U may settle in several states, and this is the lowest that a search found in this cell.", "In our tests on oxides of tetravalent or pentavalent Cr, so narrow a gap in r²SCAN with a U was typically a quarter of HSE06's. So it may be several times too narrow, though the only one that we could set against measurement was too wide."]}, "run_times": {"this_property": ["Our DFT code, r²SCAN+U single point with density of states (22 atoms, 150 k-points, 1,100-point k-mesh for the density of states, spin-polarised): 4.5 min on 16 vCPUs (AMD EPYC)."]}}